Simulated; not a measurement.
{"film": "amorphous InGaZnO₄ (cooled at 270 K/ps)", "defect": "one added H", "method": "Plane-wave PAW DFT in VASP 6.6.1, with the potentials In_d, Ga_d_GW, Zn, O and H, at 450 eV, in a periodic amorphous cell of about 72 metal atoms, made self-consistent at the one k-point (¼, ¼, ¼). Each run begins with a rough one in PBEsol, which in a charged cell gives a BRMIX warning, as it starts from neutral atoms. Every run is a single point at a structure that r²SCAN relaxed in our DFT code, in a cell that a learned potential had quenched. A defect's structure is a minimum from a search about one site. It needn't be the lowest there, nor its charge the stable one. The cell has one defect for about 100 O, and a uniform background cancels any charge. Its O are matched to the perfect film's by the least movement, which also names any vacant site, and a distance from the defect is from the nearest of that site and its H. r²SCAN and LAK are meta-GGAs, and HSE06 is a screened hybrid. A shift is a core electron's binding energy, as XPS sees it, less its element's mean in the perfect cell. An initial-state shift has no hole, and is that of the depth of r²SCAN's 1s level, for the metals too. A shift with the hole comes from the cost in total energy of taking an electron from one atom's O 1s, In 3d, Ga 2p or Zn 2p shell and out of the cell, while the valence electrons relax, without spin, and the atoms and the other core electrons are held. That cost less the 1s level's depth is set against its mean over eight O, or two atoms of that metal, drawn at random from the perfect cell, and the difference is added to the initial-state shift. A defect's cell is aligned with the perfect one on the levels of the half of the atoms that lie furthest from the defect. The atoms described are any hydroxyl's O, the nearest metal to any H on metal and, where electrons are trapped, the nearby metal or pair of metals whose spheres gain most s electrons in r²SCAN. Beside an H, those must also match the metals that hold the electrons in our DFT code. If that leaves no O or no metal, the most changed one is added, which is that within 4 Å whose 1s level the defect moves most, up or down. In, Ga and Zn count as bonded to O within 2.65, 2.35 and 2.5 Å, and to H within 2.45, 2.2 and 2.25, and H to O within 1.3.", "film's_making": "The film is modelled by 8 cubic, periodic and stoichiometric cells of 168 atoms, with no surface and no hydrogen of their own. A learned potential cooled each from a melt, at 270 K/ps from 1,900 to 700 K, at no pressure. r²SCAN relaxed the cells to zero pressure, though a cube keeps a shear stress of about 1 GPa, and aged them: it put a vacancy (neutral, and +2) or a proton at each O, or a hydride beside each metal atom, relaxed, undid that and relaxed again, and kept any form that was over 0.04 eV lower with no O–O or metal–metal bond. A wider search can still find lower ones. A sputtered or ALD film isn't made so, and its structure may differ.", "known_errors": "An initial-state shift can have the wrong sign beside a defect: in our first 450 or so defects, r²SCAN's hole added 0.4 to 1.0 eV at a hydroxyl, and took 0.3 to 1.0 eV from a metal with trapped electrons, 0.2 ± 0.1 from a hydride's metal and 0.1 ± 0.2 from an O beside a vacancy. Beside a charged defect that was alone, with no free carriers, the shifts would be roughly 0.2 eV higher for each positive charge and lower for each negative one, which can be 100% of them, and that isn't added. The few drawn atoms leave the zero of the shifts with a hole unsure by about 0.04 eV, or 8% of a shift of 0.5 eV. In five defects' cells, a cutoff of 600 eV or four k-points moved r²SCAN's shifts by at most 0.01 eV, or 2% of their mean size. Between gases, such shifts were within about 5% of those of PySCF with all electrons, though each metal had only two or three gases. No larger cell was tried, and no second code has repeated a film.", "lab_check": "Against hydroxyls' measured O 1s shifts in eight crystalline hydroxides and oxyhydroxides, r²SCAN's were 14% (0.16 eV) off on average, mostly too small, which passes our bar of 25%. LAK's and HSE06's were 12% off. In amorphous InGaZnO₄, ZnGa₂O₄ and ZnAl₂O₄, seven separations of O 1s from a metal's line, less the same in that metal's own oxide, were 92% (0.23 eV) off in r²SCAN, which misses that bar, though the sources themselves scatter by 0.1 to 0.3 eV. The shifts of metal–metal bonds in GaSe and InSe had the right sign and were 33% too small, but are too few for a test. No shift at a vacancy or a hydride was checked.", "series": "XPS shifts: added H atoms in amorphous InGaZnO₄ (cooled at 270 K/ps)", "cell": {"name": "cell 3, site 121", "atoms_with_no_defect": "In24 Ga24 Zn24 O96", "side_Å": 13.01, "film's_density_g/cm³": 5.75}, "charge": "−1", "hydrogen_is": "a hydroxyl", "atoms_within_4_Å_of_the_defect_or_described_below,_by_their_numbers_in_this_cell,_xyz_in_Å": "H 168: 0.00 0.00 0.00; O 164: 0.36 0.89 0.25; O 138: -0.68 -1.52 -0.50; In 1: -2.44 -0.53 0.16; In 13: 2.53 0.15 0.26; O 108: 1.72 -1.41 1.27; In 14: 0.51 2.48 -1.21; Zn 49: 0.61 1.82 2.09; O 119: -1.57 -1.45 2.10; In 16: 0.04 -2.74 1.22; O 86: 0.06 1.11 -2.89; O 116: 2.48 -0.68 -1.77; In 2: -2.15 0.81 -2.25; Ga 35: 1.18 -0.40 -3.08; O 74: 2.57 2.18 -0.64; Ga 47: -0.87 -2.93 -1.70; O 82: -2.93 1.16 1.58; O 121: -1.55 2.91 -1.28; Zn 55: -2.23 2.77 0.56; O 111: 2.51 1.51 2.10; O 161: 0.31 -2.11 -3.08; O 79: -0.71 3.29 1.80; O 95: -0.31 1.26 3.66; In 6: -2.02 0.18 3.35", "about_this_form": ["Its H is bonded as at charge +1, and metals nearby trap the two further electrons. Except in Ga-rich films with no In, such forms nearly always lie over their site's form at +1 in HSE06, even with the Fermi level at the conduction edge."], "atoms": [{"line": "O 1s of atom 164", "is": "a hydroxyl's O", "neighbours_(and_how_many_O_each_metal_has)": "Zn at 2.07 Å (4 O), In at 2.17 Å (6 O), In at 2.29 Å (6 O); H at 0.991 Å", "from_the_defect_Å": 0.99, "in_the_perfect_film": "Zn at 1.99 Å (4 O), In at 2.13 Å (5 O), In at 2.29 Å (5 O), In at 2.37 Å (6 O)", "moved_from_there_Å": 0.3, "initial-state_shift_in_r²SCAN_eV": 0.7, "of_which_the_change_from_the_perfect_film_eV": 0.76, "shift_with_the_hole_eV": {"r²SCAN": 1.22, "LAK": 1.35, "HSE06": 1.22}}, {"line": "In 3d of atom 2", "is": "a metal with a share of the trapped electrons", "neighbours": "O at 2.07, 2.20, 2.33 and 2.39 Å; nearest metal In at 2.76 Å", "from_the_defect_Å": 3.21, "in_the_perfect_film": "O at 2.04, 2.10, 2.15, 2.19 and 2.27 Å; nearest metal Ga at 3.21 Å", "moved_from_there_Å": 0.34, "s_electrons_gained_in_r²SCAN": 0.16, "initial-state_shift_in_r²SCAN_eV": 0.19, "of_which_the_change_from_the_perfect_film_eV": -0.3, "shift_with_the_hole_eV": {"r²SCAN": -0.32, "LAK": -0.32, "HSE06": -0.37}}, {"line": "In 3d of atom 1", "is": "a metal with a share of the trapped electrons", "neighbours": "O at 2.05, 2.13, 2.26 and 2.32 Å; nearest metal In at 2.76 Å", "from_the_defect_Å": 2.5, "in_the_perfect_film": "O at 2.03, 2.11, 2.13, 2.18 and 2.29 Å; nearest metal Ga at 2.99 Å", "moved_from_there_Å": 0.78, "s_electrons_gained_in_r²SCAN": 0.09, "initial-state_shift_in_r²SCAN_eV": 0.08, "of_which_the_change_from_the_perfect_film_eV": -0.06, "shift_with_the_hole_eV": {"r²SCAN": -0.39, "LAK": -0.44, "HSE06": -0.45}}], "other_atoms_within_4_Å": {"columns": "the atom (and its neighbours), its distance from the defect in Å, its initial-state shift in r²SCAN, and the change in that from the perfect film, in eV", "rows": ["O 138 (In2Ga) 1.74 -0.42 -0.65", "In 13 (6 O) 2.55 -0.09 -0.04", "O 108 (In2Zn) 2.56 -1.15 -0.33", "In 14 (6 O, was 5 O) 2.81 -0.02 -0.04", "Zn 49 (4 O) 2.84 0.20 0.20", "O 119 (In3Zn) 3.00 -0.01 -0.66", "In 16 (6 O, was 5 O) 3.00 -0.52 -0.11", "O 86 (In3Ga) 3.09 0.74 -0.25", "O 116 (InGa2) 3.12 0.42 0.00", "Ga 35 (4 O) 3.32 0.63 -0.03", "O 74 (In2GaZn) 3.43 0.34 -0.02", "Ga 47 (4 O) 3.50 -0.08 -0.15", "O 82 (In2Zn2, was InGaZn) 3.52 0.00 0.01", "O 121 (In2Zn2) 3.53 -0.03 -0.39", "Zn 55 (4 O) 3.60 0.27 -0.08", "O 111 (InZn3) 3.61 0.30 -0.02", "O 161 (Ga3) 3.75 0.85 -0.06", "O 79 (GaZn3) 3.82 0.23 -0.01", "O 95 (In2Zn2) 3.88 -0.17 -0.09", "In 6 (5 O) 3.92 0.00 -0.41"]}, "initial-state_shifts_in_r²SCAN_of_the_cell's_95_O_other_than_a_hydroxyl's": {"mean_change_from_the_perfect_film_of_the_12_within_4_Å_eV": -0.2, "greatest_eV": {"here": 0.85, "at_the_same_sites_in_the_perfect_film": 1.0}, "number_over_+0.8_eV": {"here": 2, "at_the_same_sites_in_the_perfect_film": 6}}, "rough_addition_to_the_shifts_beside_the_defect_if_it_were_alone,_with_no_background_or_free_carriers,_as_a_point_charge_in_the_film's_calculated_static_permittivity_eV": -0.21, "mean_seconds_for_one_hole_on_16_vCPUs,_with_the_last_two_starting_from_r²SCAN's_orbitals": {"the start in PBEsol": 206, "r²SCAN": 359, "LAK": 446, "HSE06": 2310}, "run_times": ["r²SCAN ground state, with core levels and field gradients, in VASP, 2 runs (168 to 169 atoms): 626 to 629 s each on 16 vCPUs (AMD EPYC).", "single points with a core hole in r²SCAN, then LAK, then HSE06, in VASP, 3 runs (169 atoms): 2,191 to 4,056 s each on 16 vCPUs (AMD EPYC, Intel Xeon).", "LAK ground state, with core levels and field gradients, in VASP (169 atoms): 785 s on 16 vCPUs (AMD EPYC).", "HSE06 ground state, with core levels and field gradients, in VASP (169 atoms): 2,863 s on 16 vCPUs (AMD EPYC)."]}